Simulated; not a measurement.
{"formula": "Ti2SbSe6", "space_group": "C2/m", "property": "relaxed structure and formation energy", "method": {"name": "r²SCAN+rVV10", "program": "dft", "known_error": "On layered crystals in our tests, it missed measured formation enthalpies by 0.08 eV per atom and volumes by 1.9% on average. Its competing phases and elements may have used any of our builds. Put on one zero, their energies agreed within 0.13 meV per atom in nine of ten, but about one magnetic run in fifty ended in another state."}, "notes": ["A learned potential took the relaxation's first steps, and DFT finished it. No distortion of lower symmetry was looked for, except any that an order of spins or orbitals brings, so the crystal may be unstable against one.", "The values with spin–orbit coupling rest on a further run, with no atom moved. All the others leave it out.", "The hull is built from a list of measured and predicted phases of these elements, in the same method. Most of those were relaxed by a learned potential and then loosely by DFT, which in a few left the potential's cell as it was.", "In our tests the cohesive energies of 22 transition metals missed by 0.4 eV per atom on average, and a compound carries its elements' errors in proportion.", "The states at the Fermi level are averaged over about 0.1 eV.", "A label such as Se1 counts that element's sites, in the structure's order.", "Our list of phases has no other structure of this formula, so none was compared."], "values": {"formation_energy_eV_per_atom": -0.915, "energy_above_hull_meV_per_atom": 35, "cohesive_energy_eV_per_atom": 4.12, "band_gap_eV": 0.0, "states_at_fermi_level_per_eV_per_atom": 0.24, "unenhanced_sommerfeld_coefficient_mJ_per_K2_per_mol_of_atoms": 0.57, "density_g_per_cm3": 5.26, "volume_Å3_per_atom": 24.26, "magnetic_order": "none", "formation_energy_with_spin_orbit_eV_per_atom": -0.912, "band_gap_with_spin_orbit_eV": 0.0, "states_at_fermi_level_with_spin_orbit_per_eV_per_atom": 0.24, "dimensions_of_bonding": 2, "is_polar": false, "nearest_neighbours_Å": {"Ti–Se": 2.51, "Sb–Se": 2.71}, "neighbours": {"Ti": "6 Se at 2.51 to 2.62 Å [TiSe₆ octahedron, angles 86 to 94°]", "Sb": "6 Se (4 at 2.71 and 2 at 2.73 Å) [SbSe₆ octahedron, angles 84 to 96°]", "Se1": "2 Ti at 2.57 Å and 1 Sb at 2.73 Å", "Se2": "3 Ti (1 at 2.51 and 2 at 2.58 Å)", "Se3": "1 Ti at 2.62 Å and 2 Sb at 2.71 Å"}, "shortest_distances_of_other_pairs_Å": {"Ti–Ti": 3.47, "Sb–Sb": 3.63, "Ti–Sb": 3.81}, "lowest_mixture_of_other_formulas": [{"formula": "TiSe2", "space_group": "P-3m1", "share_of_atoms": 0.667, "formation_energy_eV_per_atom": -1.304, "structure_is_from": "the Materials Project"}, {"formula": "SbSe2", "space_group": "C2/m", "share_of_atoms": 0.333, "formation_energy_eV_per_atom": -0.242, "structure_is_by_analogy": true}], "energy_above_that_mixture_meV_per_atom": 35}, "structure": {"cell": {"a": 16.59, "b": 3.631, "c": 7.496, "beta": 104.73}, "sites": [["Ti", "4i", 0.326, 0, 0.6539], ["Sb", "2a", 0, 0, 0], ["Se", "4i", 0.1699, 0, 0.1014], ["Se", "4i", 0.17, 0, 0.5882], ["Se", "4i", 0.4891, 0, 0.7265]], "relaxed_in": "r²SCAN+rVV10", "before_relaxation": {"source": "a calculated one from the Alexandria database", "space_group": "C2/m", "cell": {"a": 17.804, "b": 3.612, "c": 8.005, "beta": 109.37}, "sites": [["Ti", "4i", 0.3284, 0, 0.6512], ["Sb", "2a", 0, 0, 0], ["Se", "4i", 0.1653, 0, 0.1136], ["Se", "4i", 0.1772, 0, 0.5839], ["Se", "4i", 0.4809, 0, 0.7281]]}}, "notes_on_the_results": {"notes": ["Through its 6 Se, Ti shares edges with 4 Ti and 2 Sb. Through its 6 Se, Sb shares edges with 4 Ti and 2 Sb.", "The strongest bonds, judged by their lengths, form layers, and the shortest contact between those is Se–Se at 3.51 Å.", "The formation energy is relative to ω-Ti (lower in r²SCAN+rVV10 than its usual form), rhombohedral Sb and trigonal Se.", "No lower state came from starting with parallel spins."]}, "run_times": {"relaxation_and_ground_state": ["The learned potential PET-MAD, first guess at the structure, which DFT may not use (9 atoms): 15 s on 4 vCPUs (AMD EPYC).", "r²SCAN+rVV10 single point (9 atoms, 60 k-points, spin-polarised): 20 s on 4 vCPUs (AMD EPYC).", "r²SCAN+rVV10 relaxation, 2 runs (9 atoms): 16 s (450 k-points, 4 steps) and 23 s (200 k-points, 9 steps) on 16 vCPUs (AMD EPYC).", "r²SCAN+rVV10 single point, 3 runs (9 atoms, 240 k-points, light settings): from 8 s to 11 s (spin-polarised) on 16 vCPUs (AMD EPYC), summing to 29 s.", "r²SCAN+rVV10 single point with band energies (9 atoms, 240 k-points, bands at 282 k-points): 13 s on 16 vCPUs (AMD EPYC).", "r²SCAN+rVV10 single point with density of states (9 atoms, 96 k-points, 768-point k-mesh for the density of states): 13 s on 16 vCPUs (AMD EPYC).", "r²SCAN+rVV10+SOC single point with density of states (9 atoms, 96 k-points, 768-point k-mesh for the density of states): 39 s on 16 vCPUs (AMD EPYC).", "Together these used 38 vCPU-minutes."]}}